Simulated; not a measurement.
{"formula": "Cu2MgSnS4", "space_group": "I-42m", "property": "point defect", "of": {"defect": "Cu on Mg's site"}, "method": {"name": "HSE06 supercell at one k-point, with the atoms held where r²SCAN left them after a search in PBEsol, and corrected for its size", "program": "VASP 6.6.1, with our DFT code for the band gap and the permittivities, and pydefect 0.10.1 for the correction"}, "notes": ["Charges from +1 to −3 were calculated, in a supercell of 48 atoms whose images lie 10.3 Å apart. There, at one mean-value k-point, away from Γ, VASP relaxed 16 defect structures with PBEsol, and then, with r²SCAN, the best at each charge that the defect held. A relaxation stops, often at its first step in the second functional, once it is predicted to gain under 4 meV more in the first or 8 meV in the second, and that gain is counted. One that runs out of steps may have up to 50 meV left. The size correction (after Kumagai and Oba) uses a static permittivity of 9.9 to 10.2 by axis.", "Where Cu has a partly filled d or f shell, its levels are less sure, since its structures and spins come from semilocal functionals, and a hybrid too can misplace such a shell.", "Only the nearest neighbours are listed, so longer bonds may be left out.", "The remaining notes are on the crystal's structure and ground state.", "r²SCAN puts Cu's and Ag's filled d levels too high, so such a compound's gap is typically 0.6 to 1.1 eV too narrow, and can close."], "caution": "Some of these results are doubtful; see the notes after them.", "values": {"host_band_gap_eV": 1.48, "stable_charges": [0, -1], "transition_levels": [{"charges": "0/-1", "above_valence_band_eV": null, "below_conduction_band_eV": null}]}, "structure": {"cell": {"a": 5.523, "c": 10.813}, "sites": [["Cu", "4d", 0, 0.5, 0.25], ["Mg", "2a", 0, 0, 0], ["Sn", "2b", 0, 0, 0.5], ["S", "8i", 0.2484, 0.2484, 0.3641]], "relaxed_in": "r²SCAN", "starting_structure": "a calculated one, made by putting other elements into a structure from the Materials Project or the Crystallography Open Database and relaxing it with the learned potential PET-OMat"}, "ground_state": {"method": "r²SCAN", "program": "our DFT code", "energy_above_hull_meV_per_atom": 19, "magnetic_order": "none"}, "notes_on_the_results": {"notes": ["VASP then ran HSE06 on three of the defect's structures and on the perfect cell, with the atoms held. Those are the states that were stable in r²SCAN or might become so, with any other spin that lay lowest in PBEsol but that neither of the two could hold, and the hybrid hasn't tested any other charge. The valence-band top is the perfect cell's highest level, moved by r²SCAN's step from its k-point to the true top, and the gap of 1.5 eV is HSE06's by our DFT code. These values leave out spin–orbit coupling, which narrows the ground state's gap by 0.03 eV.", "A carrier is widely spread in the hybrid. In so small a cell its exchange with itself and the size correction then make its level too deep, so that isn't settled. In our tests such acceptors came out 0.15 to 0.35 eV deeper than measured.", "As the Fermi level rises through the gap, the defect's charge goes from 0 to −1. (0/−1) isn't settled, and came out 0.42 eV above the valence-band top and 1.06 eV below the conduction-band bottom. No positive state was found to be stable in the gap (though the crossing (+1/0) lies only 0.03 eV inside the valence band).", "Counting from the valence-band top, the study from r²SCAN's energies, in the same gap, has (+1/−1) at 0.35 eV.", "At a charge of −1, it has 4 S at 2.32 Å, where Mg had 4 S at 2.45 Å. At a charge of 0, with one unpaired electron, it has 4 S at 2.32 Å, where Mg had 4 S at 2.45 Å.", "At a charge of 0 a carrier has a wide orbital, which in so small a cell gains up to 0.13 eV too much by exchange with itself, so it may be bound that much less."], "on_the_method": {"known_error": "This sort of defect wasn't checked systematically, but donors' levels deeper than 0.1 eV were 0.3 eV from measured ones on average, and anion vacancies' 0.5 eV."}}, "run_times": {"this_property": ["Our DFT code, HSE06 single point with band energies (8 atoms, 5×5×5 k-mesh, bands at 1 k-point): 47 s on 16 vCPUs (AMD EPYC).", "Our DFT code, r²SCAN single point with band energies (8 atoms, 147 k-points, bands at 4 k-points): 9 s on 4 vCPUs (AMD EPYC).", "Our DFT code, r²SCAN DFPT Γ-point phonons, permittivity and Born charges with their ground state (8 atoms, 245 k-points, 980-point k-mesh for the density and further k-points of its own for the field's response): 80 s on 16 vCPUs (AMD EPYC).", "pydefect, finite-size charge corrections, 20 runs: 1 to 4 s each on 4 vCPUs (Intel Xeon), summing to 41 s.", "Its runs, timed or not, include those on the perfect crystal, and the semilocal search for the defect's structures."]}}